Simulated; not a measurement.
{"formula": "Hg2GaCl", "space_group": "P2_1/m", "property": "optical response and colour of a metal", "method": {"name": "r²SCAN+rVV10", "program": "dft", "known_error": "In our tests on 21 metals, its reflectance near 633 nm missed the measured one by 4 percentage points in the median, but by 19 to 28 in copper, TiN and AuAl₂, and in an earlier test by 38 in VN."}, "notes": ["The spectrum is that of independent particles, without local fields or spin–orbit coupling. The free electrons' damping isn't calculated, but taken as 0.1 eV. The transitions between bands are smeared by 0.1 eV, and their lifetimes, which would smooth peaks and dips, are left out.", "A reflectance is a flat surface's at normal incidence, and the colour is that of its mirror reflection in daylight. They and ε are means over polarisations. The film is free-standing and has that mean ε, and the sunlight is AM1.5G. The sphere is far smaller than the wavelength, and a value for a range is a mean over photon energy.", "The lowest plasmon is taken as the first energy at which ε₁ rises through zero with an ε₂ under 2, or under 5 if that zero is sharp. The strongest peak of energy loss can lie far higher. Over 8 eV ε₁ often grazes zero, so the plasmon can be many eV wide, and another zero could have counted. Its energy hasn't been tested against measurement."], "caution": "The crystal's structure or ground state is in some doubt; see the notes after the results.", "structure": {"cell": {"a": 4.477, "b": 4.009, "c": 11.261, "beta": 95.77}, "sites": [["Hg", "2e", 0.1282, 0.25, 0.1338], ["Hg", "2e", 0.3694, 0.25, 0.8769], ["Ga", "2e", 0.7264, 0.25, 0.6412], ["Cl", "2e", 0.7167, 0.25, 0.4104]], "relaxed_in": "r²SCAN+rVV10", "starting_structure": "a calculated one from the Alexandria database"}, "values": {"unscreened_plasma_energy_of_free_electrons_eV": 3.37, "least_unscreened_plasma_energy_over_polarisations_eV": 0.87, "polarisation_of_plasmon_and_onset": "in the direction in which the crystal conducts best", "lowest_plasmon_eV": 9.05, "interband_onset_eV": null, "reflectance_percent": {"450 nm": 56, "550 nm": 48, "633 nm": 43, "650 nm": 42}, "permittivity_at_633_nm": {"ε1": 12, "ε2": 12}, "interband_ε2": {"0.5 eV": 7.8, "0.75 eV": 13, "1 eV": 5.3, "1.25 eV": 4.4, "1.5 eV": 8.3, "2 eV": 12, "3 eV": 14, "5 eV": 4.6}, "colour_CIELAB": {"L*": 75, "a*": -3, "b*": -8, "C*": 9}, "sunlight_absorbed_by_an_opaque_piece_percent": 54, "daylight_through_a_10_nm_film_percent": 27, "width_of_hyperbolic_range_eV": 0.4, "absorption_of_a_small_sphere_in_water_um2_per_um3": {"400 to 700 nm": 12, "700 to 1350 nm": 6.0}, "mean_interband_ε2_from_800_to_2500_nm": 7.4}, "ground_state": {"method": "r²SCAN+rVV10", "program": "dft", "energy_above_hull_meV_per_atom": 111, "magnetic_order": "none"}, "notes_on_the_results": {"notes": ["The free electrons' plasma energy is 3.37 eV (4.4 along a, 3.8 along b and 0.9 perpendicular to the ab plane). The plasmon is given for light polarised in the direction in which the crystal conducts best. That polarisation's ε₁ first rises through zero at 1.24 eV, but with an ε₂ of 5.8 that is too damped to count as a plasmon. The lowest zero that is sharp, or has little loss, is the plasmon at 9.05 eV.", "Up to 8 eV, the mean ε₂ of the transitions between bands has local peaks of 13 at 0.7 eV, 23 at 2.6 eV and 8.2 at 4.4 eV. For light polarised in the direction in which the crystal conducts best, the ε₂ of the transitions between bands is already over 1 at 0.3 eV, the lowest energy that is looked at, so no onset is given. A clear window, in which it stays under 1 just above the plasmon, is looked for only where the plasmon lies under 5 eV.", "At 633 nm, depending on the polarisation, the reflectance runs from 38 to 46%, a contrast of 8 points.", "Between 0.5 and 5 eV, a small sphere of it in water absorbs with its most prominent peak at 1.17 eV, where its cross-section for each volume is 9.4 μm² per μm³ and ε is −2.5 + 6.3i for the polarisation that absorbs most. By 5 eV that cross-section has risen further, to 105. The sphere's plasmon needs ε₁ near −3.5 and a small ε₂.", "From 0.3 eV, the lowest energy that is looked at, to 0.70 eV the crystal is hyperbolic: ε₁ is negative for one polarisation and positive for another, and in both larger in size than ε₂. The loss matters least at 0.36 eV, where ε is −78 + 31i along b and 12 + 3.6i perpendicular to the ab plane. Its upper end is set by the negative ε₁, and just beyond it ε is −22 + 22i nearly perpendicular to the bc plane. The next widest such range is from 0.77 to 1.05 eV.", "The remaining notes are on the crystal's structure and ground state.", "The crystal's relaxation moved far from the starting structure."]}, "run_times": {"this_property": ["r²SCAN+rVV10 single point with independent-particle optics (8 atoms, 294 k-points, 147-point k-mesh for the optics, 118 bands, k·p interpolation between the k-points): 66 s on 16 vCPUs (Intel Xeon)."]}}